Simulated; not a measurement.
{"formula": "TiPd5Cu2", "space_group": "I4/mmm", "property": "optical response and colour of a metal", "method": {"name": "r²SCAN", "program": "dft", "known_error": "In our tests on 21 metals, its reflectance near 633 nm missed the measured one by 4 percentage points in the median, but by 19 to 28 in copper, TiN and AuAl₂, and in an earlier test by 38 in VN."}, "notes": ["The spectrum is that of independent particles, without local fields or spin–orbit coupling. The free electrons' damping isn't calculated, but taken as 0.1 eV. The transitions between bands are smeared by 0.1 eV, and their lifetimes, which would smooth peaks and dips, are left out.", "A reflectance is a flat surface's at normal incidence, and the colour is that of its mirror reflection in daylight. They and ε are means over polarisations. The film is free-standing and has that mean ε, and the sunlight is AM1.5G. The sphere is far smaller than the wavelength, and a value for a range is a mean over photon energy. The dip is the lowest clear local minimum from 390 to 750 nm, and its place is only rough.", "r²SCAN puts the filled d bands of Cu too high, so any transitions from them begin too low, in a true metal by some tenths of an eV.", "The lowest plasmon is taken as the first energy at which ε₁ rises through zero with an ε₂ under 2, or under 5 if that zero is sharp. The strongest peak of energy loss can lie far higher. Over 8 eV ε₁ often grazes zero, so the plasmon can be many eV wide, and another zero could have counted. Its energy hasn't been tested against measurement."], "values": {"unscreened_plasma_energy_of_free_electrons_eV": 2.71, "least_unscreened_plasma_energy_over_polarisations_eV": 2.42, "polarisation_of_plasmon_and_onset": "along c", "lowest_plasmon_eV": 8.28, "interband_onset_eV": null, "reflectance_percent": {"450 nm": 68, "550 nm": 69, "633 nm": 67, "650 nm": 67}, "permittivity_at_633_nm": {"ε1": -8.3, "ε2": 37}, "dip_in_reflectance": {"wavelength_nm": 490, "reflectance_percent": 64}, "interband_ε2": {"0.5 eV": 45, "0.75 eV": 61, "1 eV": 69, "1.25 eV": 58, "1.5 eV": 50, "2 eV": 36, "3 eV": 14, "5 eV": 5.4}, "plasmonic_quality_−ε1/ε2_at_633_nm": 0.22, "colour_CIELAB": {"L*": 86, "a*": 0, "b*": 0, "C*": 0}, "sunlight_absorbed_by_an_opaque_piece_percent": 33, "daylight_through_a_10_nm_film_percent": 13, "width_of_hyperbolic_range_eV": 0.0, "absorption_of_a_small_sphere_in_water_um2_per_um3": {"400 to 700 nm": 10, "700 to 1350 nm": 2.6}, "mean_interband_ε2_from_800_to_2500_nm": 58}, "structure": {"cell": {"a": 3.971, "c": 14.224}, "sites": [["Ti", "2a", 0, 0, 0], ["Pd", "2b", 0, 0, 0.5], ["Pd", "8g", 0, 0.5, 0.1308], ["Cu", "4e", 0, 0, 0.2506]], "relaxed_in": "r²SCAN", "starting_structure": "a guess, made by putting other elements into a known structure and scaling its cell"}, "ground_state": {"method": "r²SCAN", "program": "dft", "energy_above_hull_meV_per_atom": 0, "magnetic_order": "none"}, "notes_on_the_results": {"notes": ["The free electrons' plasma energy is 2.71 eV (2.4 across c and 3.2 along c). The plasmon is given for light polarised along c, where the crystal conducts best. That polarisation's ε₁ first rises through zero at 0.32 eV, but with an ε₂ of 56 that is too damped to count as a plasmon. The lowest zero that is sharp, or has little loss, is the plasmon at 8.28 eV.", "Up to 8 eV, the mean ε₂ of the transitions between bands has a local peak of 71 at 1.0 eV. For light polarised along c, the ε₂ of the transitions between bands is already over 1 at 0.3 eV, the lowest energy that is looked at, so no onset is given. A clear window, in which it stays under 1 just above the plasmon, is looked for only where the plasmon lies under 5 eV.", "The absorption of a small sphere of it in water has no strong, clear peak between 0.5 and 5 eV, but rises to 97 μm² per μm³ by 5 eV. The sphere's plasmon needs ε₁ near −3.5 and a small ε₂.", "From 1.17 eV to 1.62 eV, ε₁ is negative for one polarisation and positive for another. But to count as hyperbolic it has to be larger in size than ε₂ in both, and no such range is 0.05 eV wide. Within that stretch it comes nearest at 1.41 eV, where ε is 10 + 51i across c and −11 + 54i along c."]}, "run_times": {"this_property": ["r²SCAN single point with independent-particle optics (8 atoms, 512 k-points, 137 bands, k·p interpolation between the k-points): 2.2 min on 4 vCPUs (Intel Xeon)."]}}